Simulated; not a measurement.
{"formula": "LiSrMgSn2", "space_group": "I-4m2", "property": "Mössbauer parameters", "of": {"nucleus": "119Sn"}, "method": {"name": "r²SCAN", "program": "dft", "known_error": "In our tests its isomer shifts missed 27 measured ones by 0.12 mm/s on average, and its splittings were typically a quarter off, and too large for tin(II)."}, "notes": ["The parameters are for atoms at rest. Velocities are for the γ ray of 23.87 keV. The splitting has the sign of eQVzz, for the excited level's tabulated quadrupole moment Q of −132 mb (Stone, IAEA, INDC(NDS)-0833, 2021).", "The isomer shift is against CaSnO₃ or SnO₂, from the density at the nucleus by a straight line that is fitted to the measured shifts of 27 sites. How well it ranks similar crystals hasn't been tested.", "Spin–orbit coupling is left out, which can move the gradients at and beside Sn. In our tests it moved some heavy elements' by next to nothing, and Bi's in Bi₂Se₃ by over half."], "structure": {"cell": {"a": 4.669, "c": 12.394}, "sites": [["Li", "2a", 0, 0, 0], ["Sr", "2c", 0, 0.5, 0.25], ["Mg", "2b", 0, 0, 0.5], ["Sn", "4f", 0, 0.5, 0.6363]], "relaxed_in": "r²SCAN", "starting_structure": "a calculated one from the Alexandria database"}, "values": {"sites": {"Sn": {"isomer_shift_mm_per_s": 1.92, "quadrupole_splitting_mm_per_s": -0.76, "Vzz_1e21_V_per_m2": 9.16, "asymmetry": 0.16, "Vzz_axis": "along c (towards a neighbouring Sn)"}}}, "ground_state": {"method": "r²SCAN", "program": "dft", "energy_above_hull_meV_per_atom": 0, "magnetic_order": "none"}, "notes_on_the_results": {"notes": ["By Löwdin's projections, Sn's valence shell holds 1.47 s and 3.51 p electrons, of which the p orbital along the axis of Vzz holds 1.00 electrons, and the two across it 1.25 each on average. These counts move charge from anions to cations, so they compare only between sites with like neighbours, and to about 0.03 electron. In our tests such counts followed large changes of a gradient, but not always those of about 10%. In a few test crystals an s electron was worth about +3.6 mm/s of shift, and a p electron −0.4."]}, "run_times": {"this_property": ["r²SCAN single point with electric field gradients, 2 runs (5 atoms): 25 s (1,600 k-points) and 56 s (3,087 k-points) on 4 vCPUs (Intel Xeon).", "r²SCAN single point (5 atoms, 800 k-points): 19 s on 4 vCPUs (Intel Xeon).", "Together these used 6.7 vCPU-minutes."]}}